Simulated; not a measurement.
{"formula": "MnInO3", "space_group": "P6_3/mmc", "property": "lattice thermal conductivity", "of": {"temperature_K": 300}, "method": {"name": "harmonic phonons by finite displacements in r²SCAN+U", "program": "Our DFT code for the forces and phonopy 4.13 for the interpolation, with our own scripts for the force constants and sums", "known_error": "In our tests of r²SCAN, 11 of 136 crystals with a measured structure had an imaginary mode, and in 7 crystals whose lowest mode was at 20i to 73i cm⁻¹, VASP's lay within 9 cm⁻¹ of it."}, "notes": ["Its magnetic state has less symmetry than its space group, as has any distortion that comes with it, which can split modes, and where it makes two kinds of one named point, the softer is listed.", "The remaining notes are on the crystal's structure and ground state.", "Another structure of this formula, one from the Materials Project in space group P6_3cm, lies 6 meV per atom below the crystal.", "A real form can lie above another if it is made at high pressure or temperature. DFT can also misrank two forms, as r²SCAN puts rutile above anatase, and hcp Co above bcc.", "In our tests on oxides, the gap in r²SCAN with a U missed measured ones by 0.5 eV on average, and was about as often too wide as too narrow.", "r²SCAN+U can choose the wrong magnetic order, or give one to a crystal that really has none."], "caution": "The crystal's structure or ground state is in some doubt; see the notes after the results.", "values": {"conductivity_W_per_m_K": null}, "structure": {"cell": {"a": 3.403, "c": 11.599}, "sites": [["Mn", "2c", "1/3", "2/3", 0.25], ["In", "2a", 0, 0, 0], ["O", "2b", 0, 0, 0.25], ["O", "4f", "1/3", "2/3", 0.0852]], "relaxed_in": "r²SCAN+U (U = 1.7 eV on Mn)", "starting_structure": "a calculated one from the Materials Project"}, "ground_state": {"method": "r²SCAN+U", "program": "our DFT code", "energy_above_hull_meV_per_atom": 7, "magnetic_order": "antiferromagnetic", "kind_of_order_is_decided_in_this_method": false}, "notes_on_the_results": {"notes": ["No conductivity was calculated, since the Boltzmann equation needs every phonon to be real.", "There are imaginary modes at 2 of the 6 wavevectors that were calculated. The lowest calculated mode is 41i cm⁻¹ at M. It has 79% of its kinetic energy on In and 20% on O, and moves the atoms mostly along c. So the crystal would distort at 0 K, unless zero-point motion prevents it. Heat can make such a structure stable, which harmonic phonons can't show. The interpolation between the waves goes down to 83i cm⁻¹, which may be its own error.", "The remaining notes are on the crystal's structure and ground state.", "The magnetic order is undecided, since the states that were compared may fill their orbitals differently.", "In rougher runs, whose k-points may differ, another magnetic order has nearly the lowest one's energy, and a gap in r²SCAN+U that is about 0.4 eV wider.", "In its magnetic order, a distortion strains the crystal by up to 0.6%, which is averaged out in the structure that is given."]}, "run_times": {"this_property": ["Our DFT code, r²SCAN+U single point, 47 runs (spin-polarised): from 23 s (20 atoms, 240 k-points) to 1.8 min (40 atoms, 120 k-points) on 16 vCPUs (AMD EPYC), summing to 52 min.", "Our DFT code, PBEsol+U single point, 5 runs (20 atoms, spin-polarised): from 7 s (24 k-points, light settings) to 19 s (180 k-points) on 4 vCPUs (AMD EPYC), summing to 55 s.", "Our DFT code, PBEsol+U single point (20 atoms, 192 k-points, spin-polarised): 11 s on 16 vCPUs (AMD EPYC).", "Our DFT code, PBEsol+U search for the lowest filling of the orbitals, 2 runs (20 atoms, 18 k-points, spin-polarised, light settings): 5 to 6 s each on 4 vCPUs (AMD EPYC).", "Our DFT code, PBEsol+U relaxation (20 atoms, 80 k-points, spin-polarised, 6 steps): 10 s on 16 vCPUs (AMD EPYC).", "Our DFT code, PBEsol+U single point with band energies, 3 runs (20 atoms, 180 k-points, spin-polarised): from 9 s (bands at 7 k-points) to 17 s (bands at 135 k-points) on 16 vCPUs (AMD EPYC), summing to 37 s.", "Our DFT code, PBEsol+U DFPT permittivity and Born charges with their ground state (20 atoms, 96 k-points, 960-point k-mesh for the field's response in a reduced basis, spin-polarised): 5.6 min on 32 vCPUs (AMD EPYC).", "phonopy, phonon spectrum and thermal properties from given force constants (10 atoms): 3 s on 4 vCPUs (AMD EPYC).", "phonopy, phonon density of states from given force constants (10 atoms): 2 s on 4 vCPUs (AMD EPYC).", "Together these used 17 vCPU-hours."]}}